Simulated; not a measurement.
{"formula": "SrSc4Pt5", "space_group": "P4/mmm", "property": "optical response and colour of a metal", "method": {"name": "r²SCAN", "program": "dft", "known_error": "In our tests on 21 metals, its reflectance near 633 nm missed the measured one by 4 percentage points in the median, but by 19 to 28 in copper, TiN and AuAl₂, and in an earlier test by 38 in VN."}, "notes": ["The spectrum is that of independent particles, without local fields or spin–orbit coupling. The free electrons' damping isn't calculated, but taken as 0.1 eV. The transitions between bands are smeared by 0.1 eV, and their lifetimes, which would smooth peaks and dips, are left out.", "A reflectance is a flat surface's at normal incidence, and the colour is that of its mirror reflection in daylight. They and ε are means over polarisations. The film is free-standing and has that mean ε, and the sunlight is AM1.5G. The sphere is far smaller than the wavelength, and a value for a range is a mean over photon energy. The dip is the lowest clear local minimum from 390 to 750 nm, and its place is only rough.", "The lowest plasmon is taken as the first energy at which ε₁ rises through zero with an ε₂ under 2, or under 5 if that zero is sharp. The strongest peak of energy loss can lie far higher. Over 8 eV ε₁ often grazes zero, so the plasmon can be many eV wide, and another zero could have counted. Its energy hasn't been tested against measurement."], "values": {"unscreened_plasma_energy_of_free_electrons_eV": 5.39, "least_unscreened_plasma_energy_over_polarisations_eV": 2.65, "polarisation_of_plasmon_and_onset": "across c", "lowest_plasmon_eV": 11.74, "interband_onset_eV": null, "reflectance_percent": {"450 nm": 33, "550 nm": 52, "633 nm": 65, "650 nm": 67}, "permittivity_at_633_nm": {"ε1": -8.2, "ε2": 8.4}, "dip_in_reflectance": {"wavelength_nm": 400, "reflectance_percent": 21}, "interband_ε2": {"0.5 eV": 35, "0.75 eV": 29, "1 eV": 39, "1.25 eV": 26, "1.5 eV": 21, "2 eV": 7.8, "3 eV": 4.1, "5 eV": 14}, "plasmonic_quality_−ε1/ε2_at_633_nm": 0.97, "colour_CIELAB": {"L*": 79, "a*": 0, "b*": 22, "C*": 22}, "sunlight_absorbed_by_an_opaque_piece_percent": 35, "daylight_through_a_10_nm_film_percent": 46, "width_of_hyperbolic_range_eV": 0.0, "absorption_of_a_small_sphere_in_water_um2_per_um3": {"400 to 700 nm": 32, "700 to 1350 nm": 4.4}, "mean_interband_ε2_from_800_to_2500_nm": 30}, "structure": {"cell": {"a": 3.335, "c": 17.026}, "sites": [["Sr", "1a", 0, 0, 0], ["Sc", "2g", 0, 0, 0.2151], ["Sc", "2g", 0, 0, 0.4058], ["Pt", "1d", 0.5, 0.5, 0.5], ["Pt", "2h", 0.5, 0.5, 0.1337], ["Pt", "2h", 0.5, 0.5, 0.3161]], "relaxed_in": "r²SCAN", "starting_structure": "a calculated one from the Alexandria database"}, "ground_state": {"method": "r²SCAN", "program": "dft", "energy_above_hull_meV_per_atom": 13, "magnetic_order": "none"}, "notes_on_the_results": {"notes": ["The free electrons' plasma energy is 5.39 eV (6.3 across c and 2.6 along c). The plasmon is given for light polarised across c, where the crystal conducts best. That polarisation's ε₁ first rises through zero at 2.85 eV, but with an ε₂ of 3.7 that is too damped to count as a plasmon. With such a loss a zero counts only if its width is under a fifth of its energy, and this one's width is 0.62 eV. The lowest zero that is sharp, or has little loss, is the plasmon at 11.74 eV.", "Up to 8 eV, the mean ε₂ of the transitions between bands has local peaks of 43 at 0.9 eV and 14 at 5.0 eV. For light polarised across c, the ε₂ of the transitions between bands is already over 1 at 0.3 eV, the lowest energy that is looked at, so no onset is given. A clear window, in which it stays under 1 just above the plasmon, is looked for only where the plasmon lies under 5 eV.", "At 633 nm, depending on the polarisation, it reflects 64% across c and 69% along c, a contrast of 6 points by the unrounded values.", "Between 0.5 and 5 eV, a small sphere of it in water absorbs with its most prominent peak at 2.67 eV, where its cross-section for each volume is 50 μm² per μm³ and ε is −2.0 + 4.6i for the polarisation that absorbs most. The sphere's plasmon needs ε₁ near −3.5 and a small ε₂.", "From 0.42 eV to 0.97 eV, ε₁ is negative for one polarisation and positive for another, and that is the widest of several such stretches. But to count as hyperbolic it has to be larger in size than ε₂ in both, and no such range is 0.05 eV wide. Within that stretch it comes nearest at 0.72 eV, where ε is −78 + 28i across c and 45 + 48i along c."]}, "run_times": {"this_property": ["r²SCAN single point with independent-particle optics (10 atoms, 324 k-points, 162-point k-mesh for the optics, 182 bands, k·p interpolation between the k-points): 2.0 min on 4 vCPUs (AMD EPYC)."]}}